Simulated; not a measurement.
{"formula": "Mg3Au13", "space_group": "P4mm", "property": "orbital make-up of the electronic states", "method": {"name": "r²SCAN, with Löwdin's projections of the states", "program": "our DFT code", "known_error": "In our tests on 61 crystals, our DFT code and VASP agreed within 0.05 eV on a centre and 1 point on a share nine times in ten, but another choice of orbitals often changes a share by 10 to 60% of itself, and typically moves a centre by 0.1 eV, or by 0.3 for an early metal's d and 0.7 for a metal's p."}, "notes": ["Our DFT code projects the states on free atoms' orbitals, made orthogonal by Löwdin's method, and our own script averages over energy, so counts and shares are approximate.", "A shell's centre is the mean energy of the middle 80% of its filled states, over all its element's atoms, and its marks are the means around their 10% and 90% points. Its count includes its share of the bonds, so a formally empty shell has one too.", "Energies are from the Fermi level, and states are counted down to −12 eV. A shell may have gaps between its marks, so its centre is a mean and needn't be a level. Weight in a distant band can pull a mark far out, and the centre too.", "Densities of states are of both spins, and are converged to about 5%, except beside narrow peaks and in dips. Those at the Fermi level are averaged over about 0.1 eV, so beside a steep edge they take in its tail.", "These states are calculated without spin–orbit coupling, which would split Au 5d."], "caution": "Some of these results are doubtful; see the notes after them.", "structure": {"cell": {"a": 4.093, "c": 16.555}, "sites": [["Mg", "1a", 0, 0, 0], ["Mg", "1a", 0, 0, 0.2537], ["Mg", "1b", 0.5, 0.5, 0.4996], ["Au", "1a", 0, 0, 0.5007], ["Au", "1a", 0, 0, 0.7481], ["Au", "1b", 0.5, 0.5, 0.0029], ["Au", "1b", 0.5, 0.5, 0.2487], ["Au", "1b", 0.5, 0.5, 0.7544], ["Au", "2c", 0.5, 0, 0.1261], ["Au", "2c", 0.5, 0, 0.3755], ["Au", "2c", 0.5, 0, 0.6229], ["Au", "2c", 0.5, 0, 0.8795]], "relaxed_in": "r²SCAN", "starting_structure": "a calculated one from the Materials Project"}, "values": {"filled_shells": {"Au 5d": {"electrons_per_atom": 9.8, "centre_eV": -4.62, "lower_mark_eV": -6.5, "upper_mark_eV": -2.7}}, "states_at_the_fermi_level_per_eV_per_atom": 0.25, "mean_states_per_eV_per_atom_in_ranges_from_the_fermi_level": {"−1.5 to 0 eV": 0.27, "−0.3 to 0 eV": 0.27, "0 to 0.3 eV": 0.24, "0 to 1.5 eV": 0.26}, "shares_at_the_fermi_level_percent": {"Au 5d": 23, "the rest": 77}, "states_at_the_fermi_level_per_eV_per_atom_of_its_element": {"Au 5d": 0.071}}, "ground_state": {"method": "r²SCAN", "program": "our DFT code", "energy_above_hull_meV_per_atom": 6, "magnetic_order": "none"}, "notes_on_the_results": {"notes": ["Within 1.5 eV of the Fermi level the density of states, per eV and atom and averaged over about 0.1 eV, is highest (0.30) at −0.40 eV. Within 1.5 eV of the Fermi level it is lowest (0.22) at the upper end of that range.", "The rest of the states lies in shells that aren't named, such as most elements' outer s, or in no orbital, as between the atoms. At the Fermi level it is so large that the named shells are a poor description. Most metals' empty p shells aren't projected on, so their neighbours' counts and shares take in part of that weight."]}, "run_times": {"this_property": ["Our DFT code, r²SCAN single point with density of states (16 atoms, 243 k-points, 1,024-point k-mesh for the density of states): 72 s on 16 vCPUs (AMD EPYC)."]}}